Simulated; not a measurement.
{"material": "Pm-3m NdZn(110) on R-3 Mo₃Te₄(01-12)", "family": "joints between two conductors", "design": {"substrate": "Mo3Te4", "film": "NdZn", "fit": 1}, "method": "One abrupt interface between two stoichiometric slabs in vacuum, at 0 K, with the film strained to the substrate. Indices are on the axes of each space group's standard setting. Each crystal was relaxed beforehand in r²SCAN+rVV10 in VASP. The learned potential PET-MAD ranked its faces and endings, and with D3 chose the arrangement, and but for magnetic metals and some other magnets set the film's thinning and inner displacements and each slab's far face, which DFT holds as they are. r²SCAN+rVV10 in our DFT code (PAW, 480 eV, dipole correction) relaxed up to 6 Å on each side of the interface, and the same atoms of each slab alone, for up to three pairs of endings. The values are those of the pair with the highest work of separation less the cost of its two cuts, which is the potential's less what the bare slabs gain in DFT.", "check_against_measurements": {"summary": "The works were compared with published values for 30 pairs. The 6 pairs of solid elements, whose values rest on estimated surface energies, were 0.27 J/m² off (root mean square), but the 24 of a metal on a carbide, nitride or boride, mostly measured as liquid drops and then raised by 28% (the median by which the solid metals' calculated surface energies exceed their liquids' measured surface tensions), were 1.3 J/m² too high on average, and their differences hardly beat predicting none (1.15 against 1.26 J/m²). The work functions of 41 faces, nearly all of elements, were 0.31 eV off, and 0.11 eV too low on average. Works between other compounds, and the distance, are unchecked. About a fifth of the library was added after this comparison: most of its magnets, ordered alloys and semimetals, every crystal of over 24 atoms, and those with Pr, Nd or a noble gas.", "properties": {"work of separation": {"bar": "missed, with an error in a change of 1.18 J/m², against a bar of 0.45 and 1.44 for predicting no change", "least_change_taken_as_resolved": "1.45 J/m²"}, "contact potential": {"bar": "missed, with an error in a change of 0.41 eV, against a bar of 0.30 and 0.82 for predicting no change", "least_change_taken_as_resolved": "0.45 eV"}}}, "warnings": ["The 4f electrons of Nd are held in the core, as for a trivalent atom, by pslibrary's PAW files with an added f projector that was set by agreement with VASP.", "Nothing tests how far the two crystals would react in time, or whether this interface could be grown. Other faces, endings or oxygen contents can give very different values."], "caution": "Some of these results are doubtful; see the notes after them.", "substrate": {"formula": "Mo3Te4", "space_group": "R-3", "lattice_lengths_A": [10.278, 10.278, 11.773], "face": "(01-12)", "cells_in_the_ending": 1, "outer_planes_before_relaxing": "Te, Te at 0.4 Å, Mo at 1.2 Å, Mo at 1.8 Å (the cut goes through a plane of Te₂, and leaves it partly filled, with Te)", "on_the_relaxed_bare_face": "each element's outermost atom lies at a depth of 0.0 Å for Te and 1.2 Å for Mo", "bare_work_function_eV": 5.24}, "film": {"formula": "NdZn", "space_group": "Pm-3m", "lattice_lengths_A": [3.652, 3.652, 3.652], "face": "(110)", "cells_in_the_ending": 1, "outer_planes_before_relaxing": "NdZn, NdZn at 2.6 Å", "on_the_relaxed_bare_face": "each element's outermost atom lies at a depth of 0.0 Å for Nd and 0.1 Å for Zn", "note": "The lattice lengths are the unstrained crystal's, and the bare levels the strained film's.", "bare_work_function_eV": 3.52}, "fit": "4 cells of NdZn(110) on 1 of Mo₃Te₄(01-12), with [001] along [01-1-1], in 73.1 Å² and 82 atoms; the film is strained by −0.5% and −2.6% in the plane and +2.0% along its normal", "values": {"work_of_separation_J_per_m2": 1.56, "shortest_distance_across_A": 2.64, "contact_potential_eV": -1.72}, "standard_errors": {}, "definitions": {"work_of_separation_J_per_m2": "The energy to part the interface into two relaxed slabs, with the film still strained.", "shortest_distance_across_A": "The shortest distance between an atom of the substrate and one of the film.", "contact_potential_eV": "The film's work function less the substrate's, on the bare faces that join."}, "search": ["the learned potential PET-MAD, with D3's dispersion, relaxed 32 placings, and has a work of separation of 1.50 J/m² for this one", "Mo₃Te₄ ends, before relaxing and in one cell of its face, in Te, Te at 0.4 Å, Mo at 1.2 Å, Mo at 1.8 Å (the cut goes through a plane of Te₂, and leaves it partly filled, with Te)", "NdZn ends, before relaxing and in one cell of its face, in NdZn, NdZn at 2.6 Å", "the potential has no spin, and was given La in place of Nd"], "other_endings": [], "bonding": "shortest distance across 2.64 Å (Zn–Te, the film's atom first); contacts within 1.17 times their covalent radii and 0.7 Å of both atoms' shortest: Zn–Te 1.4 per nm² at 2.64 Å, Nd–Te 9.6 per nm² at 2.97–3.24 Å, Zn–Mo 2.7 per nm² at 3.08 Å, Nd–Mo 1.4 per nm² at 3.48 Å", "structure": {"cell_A": [[7.114, 0.0, 0.0], [0.0, 10.278, 0.0], [0.0, 0.0, 43.2]], "symbols": "Te Te Mo Mo Te Te Mo Mo Te Te Mo Mo Te Te Te Te Mo Mo Te Te Mo Mo Te Te Mo Mo Te Te Te Te Mo Mo Te Te Mo Mo Te Te Mo Mo Te Te Nd Zn Nd Zn Nd Zn Nd Zn Nd Zn Nd Zn Nd Zn Nd Zn Nd Zn Nd Zn Nd Zn Nd Zn Nd Zn Nd Zn Nd Zn Nd Zn Nd Zn Nd Zn Nd Zn Nd Zn", "substrate_atoms": 42, "positions_from_the_learned_potential_A": [[4.68, 5.18, 7.51], [1.06, 3.73, 7.92], [2.38, 5.97, 8.77], [3.39, 3.67, 9.38], [3.54, 8.3, 9.6], [0.07, 7.07, 9.8], [4.61, 5.83, 10.19], [1.06, 4.54, 10.57], [5.63, 3.27, 10.92], [2.06, 1.9, 11.02], [2.36, 6.67, 11.45], [3.27, 4.24, 12.03], [5.11, 10.26, 12.4], [1.35, 8.94, 12.8], [4.77, 6.46, 12.85], [0.99, 5.13, 13.26], [2.82, 0.89, 13.6], [3.76, 8.74, 14.22], [4.06, 3.21, 14.56], [0.49, 1.86, 14.65], [5.04, 0.65, 15.07], [1.45, 9.63, 15.42], [6.0, 8.42, 15.84], [2.43, 7.07, 15.93], [2.73, 1.54, 16.27], [3.67, 9.39, 16.89], [5.53, 5.06, 17.28], [1.79, 3.79, 17.73], [5.13, 1.36, 17.7], [1.38, 0.02, 18.11], [3.27, 6.0, 18.47], [4.18, 3.6, 19.2], [4.59, 8.41, 19.37], [0.96, 7.05, 19.51], [5.5, 5.79, 19.9], [1.95, 4.51, 20.34], [6.45, 3.23, 20.76], [2.94, 1.98, 21.15], [3.23, 6.73, 21.01], [4.19, 4.42, 21.9], [5.65, 6.8, 22.41], [1.74, 5.48, 22.9], [4.25, 2.35, 35.69], [6.03, 10.06, 35.32], [4.24, 10.08, 32.74], [6.03, 2.37, 33.11], [4.24, 2.37, 30.13], [6.02, 10.08, 30.13], [4.26, 10.27, 27.4], [6.41, 2.31, 26.44], [4.29, 1.69, 24.07], [6.42, 10.17, 25.02], [4.25, 7.49, 35.69], [6.03, 4.92, 35.32], [4.24, 4.94, 32.74], [6.03, 7.51, 33.11], [4.24, 7.51, 30.13], [6.02, 4.94, 30.13], [4.4, 4.56, 27.54], [5.67, 7.47, 27.4], [3.79, 7.45, 24.76], [5.53, 4.55, 24.66], [0.69, 2.35, 35.69], [2.47, 10.06, 35.32], [0.69, 10.08, 32.74], [2.47, 2.37, 33.11], [0.69, 2.37, 30.13], [2.47, 10.08, 30.13], [0.74, 10.14, 27.62], [2.18, 2.32, 26.47], [0.74, 2.49, 23.57], [2.01, 10.12, 24.95], [0.69, 7.49, 35.69], [2.47, 4.92, 35.32], [0.69, 4.94, 32.74], [2.47, 7.51, 33.11], [0.69, 7.51, 30.13], [2.47, 4.94, 30.13], [0.74, 4.92, 27.39], [2.63, 7.45, 27.53], [0.41, 7.4, 24.98], [2.98, 4.38, 24.98]], "relaxed_positions_A": [[4.68, 5.18, 7.51], [1.06, 3.73, 7.92], [2.38, 5.97, 8.77], [3.39, 3.67, 9.38], [3.54, 8.3, 9.6], [0.07, 7.07, 9.8], [4.61, 5.83, 10.19], [1.06, 4.54, 10.57], [5.63, 3.27, 10.92], [2.06, 1.9, 11.02], [2.36, 6.67, 11.45], [3.27, 4.24, 12.03], [5.11, 10.26, 12.4], [1.35, 8.94, 12.8], [4.77, 6.46, 12.85], [0.99, 5.13, 13.26], [2.82, 0.89, 13.6], [3.76, 8.74, 14.22], [4.06, 3.21, 14.56], [0.49, 1.86, 14.65], [5.04, 0.65, 15.07], [1.45, 9.63, 15.42], [6.0, 8.42, 15.84], [2.43, 7.07, 15.93], [2.73, 1.54, 16.27], [3.67, 9.39, 16.89], [5.52, 5.11, 17.34], [1.78, 3.78, 17.77], [5.11, 1.37, 17.7], [1.36, -0.0, 18.07], [3.23, 6.02, 18.55], [4.15, 3.62, 19.22], [4.54, 8.41, 19.42], [0.94, 7.09, 19.6], [5.49, 5.81, 19.96], [1.92, 4.53, 20.39], [6.41, 3.23, 20.78], [2.91, 1.96, 21.06], [3.18, 6.75, 21.08], [4.14, 4.43, 21.93], [5.61, 6.82, 22.44], [1.7, 5.44, 23.0], [4.23, 2.17, 35.5], [6.01, 9.88, 35.13], [4.23, 9.9, 32.55], [6.02, 2.2, 32.92], [4.23, 2.19, 29.93], [6.01, 9.9, 29.93], [4.33, 10.1, 27.18], [6.39, 2.24, 26.28], [4.38, 1.48, 23.76], [6.6, 10.3, 24.86], [4.23, 7.31, 35.5], [6.01, 4.74, 35.13], [4.23, 4.76, 32.55], [6.02, 7.34, 32.92], [4.23, 7.33, 29.93], [6.01, 4.76, 29.93], [4.39, 4.47, 27.39], [5.87, 7.29, 27.4], [3.92, 7.22, 24.85], [5.62, 4.39, 24.63], [0.67, 2.17, 35.5], [2.46, 9.88, 35.13], [0.67, 9.9, 32.55], [2.46, 2.2, 32.92], [0.67, 2.19, 29.93], [2.45, 9.9, 29.93], [0.74, 10.04, 27.49], [2.3, 2.14, 26.29], [0.84, 2.35, 23.46], [2.16, 10.03, 24.9], [0.67, 7.31, 35.5], [2.46, 4.74, 35.13], [0.67, 4.76, 32.55], [2.46, 7.34, 32.92], [0.67, 7.33, 29.93], [2.45, 4.76, 29.93], [0.82, 4.77, 27.16], [2.48, 7.44, 27.45], [0.44, 7.56, 24.86], [3.09, 4.11, 24.81]], "largest_force_eV_per_A": 0.061}, "notes_on_the_results": {"warnings": ["The joined cell has rearranged, moving an atom of Nd in NdZn by 1.2 Å, and another search could end elsewhere.", "In the joined cell, through much of the slab of NdZn, some distances between neighbours have changed by about 0.3 Å beyond any strain, so it may no longer have the structure that is named."]}, "run_times": ["structure search with the learned potential PET-MAD and D3 (82 atoms): 257 s on 16 vCPUs (AMD EPYC).", "r²SCAN+rVV10 relaxation of a slab in our DFT code, 3 runs (40 to 82 atoms): 48 to 283 s each on 16 vCPUs (AMD EPYC).", "r²SCAN+rVV10 single point of a slab in our DFT code, 3 runs (40 to 82 atoms): 47 to 322 s each on 16 vCPUs (AMD EPYC)."]}